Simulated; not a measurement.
{"formula": "LiSrSb", "space_group": "Pnma", "property": "Seebeck coefficient against doping and temperature", "of": {"carriers": "holes"}, "method": {"name": "Boltzmann equation at a constant relaxation time, on r²SCAN's bands with spin–orbit coupling and without rVV10", "program": "The DFT code and BoltzTraP2 26.3.1", "known_error": "In our tests on 18 doped crystals with gaps under 1 eV in r²SCAN, it missed 76 measured coefficients by 24 μV/K in the median, and nine in ten by under 100. Our checks add no k-points between the lines that a note describes, so a value can occasionally be off by several times what they show, above all where many bands cross near an edge, as in a supercell."}, "notes": ["Each mass is that of one parabolic band with as many holes and the same conductivity or Seebeck coefficient. Those are of the holes alone, and count the undoped crystal's own among them.", "The values without an axis are for grains of all orientations side by side.", "While one sign of carrier conducts, the coefficient depends on how the relaxation time changes with energy, and not on its length. The second set of values has scattering in proportion to the density of states, which in doped crystals missed measurements by more, nearly always falling short, and sometimes had the wrong sign.", "Doping only moves the Fermi level in the static crystal's bands, which is crude at 10²¹ per cm³. Phonon drag and polarons are left out, and whether the crystal can be so doped or so heated isn't calculated.", "The remaining notes are on the crystal's structure and ground state.", "Without spin–orbit coupling, a narrow gap in r²SCAN+rVV10 of a compound of Sb, Te, Hg or Tl can be too wide as well as too narrow.", "With spin–orbit coupling a gap in r²SCAN+rVV10 is usually too narrow, so it needn't be nearer the real one than the gap without."], "caution": "Some of these results are doubtful; see the notes after them.", "structure": {"cell": {"a": 8.026, "b": 4.814, "c": 8.43}, "sites": [["Li", "4c", 0.1588, 0.25, 0.0757], ["Sr", "4c", 0.0033, 0.25, 0.7079], ["Sb", "4c", 0.2767, 0.25, 0.4067]], "relaxed_in": "r²SCAN+rVV10", "starting_structure": "a measured one from the Crystallography Open Database"}, "values": {"net_doping_per_cm3": [1e+18, 1e+19, 1e+20, 1e+21], "seebeck_coefficient_microvolt_per_K": {"300 K": [348, 170, 71, null], "600 K": [469, 279, 129, null], "900 K": [487, 347, 176, null]}, "seebeck_coefficient_with_scattering_by_density_of_states_microvolt_per_K": {"300 K": [283, 106, 28, null], "600 K": [382, 193, 60, null], "900 K": [429, 255, 95, null]}, "seebeck_coefficient_by_axis_microvolt_per_K": {"a": {"300 K": [337, 156, 57, null], "600 K": [445, 255, 112, null], "900 K": [492, 324, 158, null]}, "b": {"300 K": [369, 193, 82, null], "600 K": [498, 307, 143, null], "900 K": [453, 369, 190, null]}, "c": {"300 K": [356, 181, 77, null], "600 K": [484, 294, 136, null], "900 K": [511, 359, 182, null]}}, "conductivity_over_relaxation_time_1e18_per_ohm_m_s": {"300 K": [0.088, 0.82, 6.5, null], "600 K": [0.073, 0.71, 6.1, null], "900 K": [0.069, 0.63, 5.7, null]}, "conductivity_over_relaxation_time_by_axis_1e18_per_ohm_m_s": {"a": {"300 K": [0.15, 1.3, 7.7, null], "600 K": [0.11, 1.0, 7.2, null], "900 K": [0.087, 0.8, 6.5, null]}, "b": {"300 K": [0.051, 0.51, 5.6, null], "600 K": [0.053, 0.53, 5.4, null], "900 K": [0.059, 0.52, 5.2, null]}, "c": {"300 K": [0.067, 0.64, 6.1, null], "600 K": [0.062, 0.61, 5.8, null], "900 K": [0.062, 0.57, 5.4, null]}}, "undoped_seebeck_coefficient_microvolt_per_K": {"600 K": 55, "900 K": 17}, "undoped_seebeck_coefficient_with_scattering_by_density_of_states_microvolt_per_K": {"600 K": 427, "900 K": 299}, "undoped_seebeck_coefficient_by_axis_microvolt_per_K": {"a": {"600 K": 453, "900 K": 279}, "b": {"600 K": -387, "900 K": -241}, "c": {"600 K": 267, "900 K": null}}, "undoped_conductivity_over_relaxation_time_1e18_per_ohm_m_s": {"600 K": 0.00077, "900 K": 0.026}, "undoped_conductivity_over_relaxation_time_by_axis_1e18_per_ohm_m_s": {"a": {"600 K": 0.0008, "900 K": 0.025}, "b": {"600 K": 0.00097, "900 K": 0.033}, "c": {"600 K": 0.00053, "900 K": 0.021}}, "undoped_carriers_of_each_sign_per_cm3": {"600 K": 5800000000000000.0, "900 K": 2.2e+17}, "fermi_level_below_the_valence_band_top_eV": {"300 K": [-0.04, 0.04, 0.18, null], "600 K": [-0.14, -0.02, 0.16, null], "900 K": [-0.28, -0.1, 0.12, null]}, "conductivity_mass_in_electron_masses": {"300 K": [0.32, 0.34, 0.44, null], "600 K": [0.38, 0.4, 0.46, null], "900 K": [0.44, 0.45, 0.49, null]}, "seebeck_mass_in_electron_masses": {"300 K": [0.32, 0.34, 0.52, null], "600 K": [0.41, 0.43, 0.53, null], "900 K": [0.49, 0.5, 0.56, null]}, "highest_power_factor_over_relaxation_time_1e10_W_per_m_K2_s": {"300 K": 3.2, "600 K": 10, "900 K": 19}, "doping_at_that_power_factor_per_cm3": {"300 K": 9e+19, "600 K": 1e+20, "900 K": 2e+20}, "seebeck_coefficient_at_that_power_factor_microvolt_per_K": {"300 K": 73, "600 K": 111, "900 K": 129}, "with_a_coefficient_of_at_least_100_microvolt_per_K": {"highest_power_factor_over_relaxation_time_1e10_W_per_m_K2_s": {"300 K": 2.9}, "doping_at_that_power_factor_per_cm3": {"300 K": 4e+19}, "seebeck_coefficient_at_that_power_factor_microvolt_per_K": {"300 K": 101}}, "gap_of_these_bands_eV": 0.87}, "ground_state": {"method": "r²SCAN+rVV10", "program": "dft", "energy_above_hull_meV_per_atom": 0, "magnetic_order": "none"}, "notes_on_the_results": {"notes": ["The undoped crystal's own electrons and holes change the coefficient by 10 μV/K or more up to 10¹⁸ per cm³ at 900 K, and the second set's often at heavier doping and lower temperature too. Those values hang on the gap, and on giving electrons and holes the same relaxation time. r²SCAN usually makes a gap too narrow. HSE06 gives these bands a gap of 1.01 eV.", "The bands have a gap of 0.87 eV, against a gap of 1.02 eV without spin–orbit coupling.", "Within 0.3 eV of their top, the valence bands have maxima at Γ (one valley) and at Γ (one valley, 0.11 eV lower).", "The sums count the calculated bands' states within 1.2 eV of the band edges, with BoltzTraP2's limit on the Fermi function's argument (fd._FD_XMAX) set to 60. For the second set, our script finds the mean squared velocity at each energy in bins of 0.005 meV, on up to eight randomly shifted k-meshes.", "BoltzTraP2 interpolated the bands from 524 k-points that symmetry leaves distinct, and misses further points near the edges by about 1 meV. The crystal's lattice planes lie up to 8.4 Å apart, so each k-point near a band edge was put on a line of 16 across the zone, at right angles to those planes. As a check, the sums were repeated with lines of half as many, and with a Fourier series that is smoother from one line to the next, each time with other random shifts. That changes the given tables of Seebeck coefficients and conductivities by 4% or less, with a coefficient's size taken as at least 86 μV/K and at most 500. Any that it changes by over 5%, or doesn't give, is null, as is an axis's coefficient wherever its conductivity is. So is any mass or power factor that rests on one, or itself changes by over 10%, or whose best doping isn't settled.", "The undoped values hang on the gap, and the coefficient above all on the assumption that electrons and holes have the same relaxation time. At 600 K they hold only for a perfect crystal, since a real one's defects can outnumber so few carriers. At 300 K so few carriers cross the gap that they aren't given.", "A Seebeck coefficient is also null where the Fermi level would lie over 0.5 eV beyond the gap, which wasn't calculated.", "The highest power factor is sought among the dopings of 10¹⁷ to 10²¹ per cm³ that give the coefficient the carriers' own sign, and leave the Fermi level within 0.5 eV of the gap. At 300 K its coefficient is under 100 μV/K in size, so the carriers' own conduction of heat would leave a poor thermoelectric."]}, "run_times": {"this_property": ["r²SCAN single point, 2 runs (12 atoms): 10 s (45 k-points) and 19 s (128 k-points) on 4 vCPUs (AMD EPYC).", "r²SCAN single point with band energies (12 atoms, 45 k-points, bands at 55 k-points): 7 s on 16 vCPUs (AMD EPYC).", "r²SCAN single point with band energies (12 atoms, 45 k-points, bands at 4 k-points): 9 s on 4 vCPUs (AMD EPYC).", "r²SCAN+SOC single point with band energies, 4 runs (12 atoms, 45 k-points): from 7 s (bands at 4 k-points) to 25 s (bands at 70 k-points) on 16 vCPUs, summing to 75 s.", "r²SCAN+SOC single point with band energies, 2 runs (12 atoms, 45 k-points, bands at 178 k-points): 88 s to 4.3 min each on 16 vCPUs (Intel Xeon).", "BoltzTraP2, band interpolation and Boltzmann transport, 3 runs (12 atoms, 8 bands): from 13 s to 19 s (both of those: 524 irreducible k-points) on 4 vCPUs (AMD EPYC), summing to 50 s.", "BoltzTraP2, band interpolation and search for valleys (12 atoms, 8 bands, 174 irreducible k-points): 8 s on 4 vCPUs (AMD EPYC).", "Together these used 2.0 vCPU-hours."]}}